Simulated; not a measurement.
{"formula": "Zr5CrSb2", "space_group": "I4/mcm", "property": "Bader charges", "method": {"name": "r²SCAN, with Bader's analysis of the density", "program": "our DFT code", "known_error": "In our tests on over 100 crystals, our DFT code's and VASP's mean charges of an element differed by 0.01 e in the median, and by about 0.3 e at most, in perchlorates, where our DFT code's match a calculation with all the electrons."}, "notes": ["Sites are numbered by element in the order of the structure's list, and are given only where an element's atoms differ by 0.05 e or more.", "A Bader charge is not an oxidation state: in a salt it's usually smaller, and in an alloy it also counts how the atoms share the space.", "Our own script averages the atoms' charges, and gives any maximum of the density on a bond between two like atoms of a non-metal or metalloid to those atoms.", "Electrons between the atoms, as in an electride, count as an atom's unless the density has a maximum there.", "The values leave out spin–orbit coupling.", "The remaining notes are on the crystal's structure and ground state.", "r²SCAN puts the magnetic metals Cr, Fe and Co too low in energy beside many of their compounds, so one that has been made can seem unstable, most of all where that element is among its competing phases.", "r²SCAN can give a metal moments that are too large, or that the real one lacks, and can choose the wrong order."], "structure": {"cell": {"a": 11.163, "c": 5.559}, "sites": [["Zr", "4b", 0, 0.5, 0.25], ["Zr", "16k", 0.0762, 0.2099, 0], ["Cr", "4a", 0, 0, 0.25], ["Sb", "8h", 0.1622, 0.6622, 0]], "relaxed_in": "r²SCAN", "starting_structure": "a calculated one from the Materials Project"}, "values": {"mean_charges_e": {"Zr": 0.96, "Cr": -1.36, "Sb": -1.72}, "charges_of_unlike_sites_e": {"Zr1": 0.8, "Zr2": 1.0}, "mean_basin_volumes_Å3": {"Zr": 18.0, "Cr": 21.4, "Sb": 30.9}}, "ground_state": {"method": "r²SCAN", "program": "our DFT code", "energy_above_hull_meV_per_atom": 33, "magnetic_order": "antiferromagnetic"}, "run_times": {"this_property": ["Our DFT code, r²SCAN single point with Bader charges (16 atoms, 320 k-points, spin-polarised): 61 s on 16 vCPUs (AMD EPYC)."]}}